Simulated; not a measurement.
{"fragment": "N", "formula": "N", "face": "NiSi(010)", "about": "Part of a network of reactions for the thermal atomic layer deposition of NiSi on itself. The slab was cut from the crystal at rev-vdW-DF2's lattice (a = 5.156, b = 3.364, c = 5.600 Å), and is 6.7 Å thick, with its lowest 40% of atoms held and Ni and Si outermost. In rev-vdW-DF2 its surface energy is 16% above that of the lowest face that was tried, (111), at chemical potentials midway between those of the film's equilibria with its two neighbouring solids. In rev-vdW-DF2's tests of this slab with Cl, CO and an adatom, a finer k-mesh than the energies' moved an energy of adsorption by up to 0.01 eV (0.9%), a wider cell (where the site was the same) by 0.05 eV (3.9%), and more held layers by 0.03 eV (2.3%), where the percentages are of those energies' mean size. Large adsorbates in the wide cell also shift the top atoms sideways, by up to 0.5 Å, which those tests don't cover. ", "method": "Plane-wave PAW DFT. rev-vdW-DF2 made the structures and vibrations, from starts that learned potentials proposed, and r²SCAN+rVV10, optB88-vdW and RPBE are single points on those structures. optB88-vdW is close kin to rev-vdW-DF2, so their agreement shows little, and RPBE has no dispersion, so it binds large fragments too weakly. A star marks what is adsorbed. Each fragment is alone in its cell on a clean face, where a film that grows is crowded and rough. Energies are electronic, with no zero-point energy unless they say so. The slab is Ni40Si40, with its lowest 32 atoms held, in a cell of 1.16 nm² by 20 Å, with a dipole correction. Its k-mesh is 2×2 shifted for structures and 3×3 shifted for energies, which are extrapolated from a Gaussian smearing of 0.2 eV. Each energy had a search for lower electronic states. rev-vdW-DF2's also tested for a magnet, and the other methods have spin only where it found one. Free molecules and solids were relaxed in rev-vdW-DF2 too, in cells and meshes of their own, and each method has one cutoff for them and the slab. Atoms count as bonded within 1.22 times the sum of their covalent radii plus 0.1 Å, and hollows of different stacking aren't told apart. Wavenumbers are with the slab held still, so by the reduced mass the stretch of a bond to one of its atoms is too low, by up to about half where that atom is much the lighter.", "search": "The learned potential PET-MAD relaxed 32 starts, which were made by docking it at random sites. Another learned potential relaxed 48 more starts. DFT relaxed 2 of the proposed structures.", "known_errors": ["Against 9 binding energies of H, O and small molecules on Ru, Rh and Ir, derived from measurements, the mean absolute error was 0.33 eV (29% of the mean size) in rev-vdW-DF2, 0.49 (43%) in r²SCAN+rVV10, 0.33 (29%) in optB88-vdW and 0.29 (25%) in RPBE. In rev-vdW-DF2, all of them were too strong. RPBE's error is mostly that of NH₃ and two alkanes, which it binds too weakly or not at all. In rev-vdW-DF2, 7 differences between them of over 0.2 eV (0.61 on average) were 25% off, and 100% had the right sign. So rev-vdW-DF2 missed our pass mark (0.2 eV and 25%, with differences under 50% off and 85% right in sign). Trends between faces are barely tested. No measured case had a halogen, a precursor or a large ligand, or was on Mo or a compound.", "A random 75 early fragments were searched again, about three times as hard and from another seed. In rev-vdW-DF2 that found a state over 0.1 eV lower (3% of a mean formation energy) in 6 of them, by at most 0.8 eV. The larger ones among them had had about 50 to 65 starts on PET-MAD, where later ones have 112."], "formation_energy_eV": {"reaction": "NH3(g) → N* + 1.5 H2(g)", "rev-vdW-DF2": -0.2, "r²SCAN+rVV10": -0.21, "optB88-vdW": -0.29, "RPBE": 0.21, "range": "0.50 eV, 220% of their mean size (0.09 eV without RPBE)", "signs": "differ, but only by RPBE's"}, "in_rev-vdW-DF2": {"bonded": "N to 2 Ni and 2 Si", "bonds_to_the_slab_Å": {"N1–Si(s)": [1.74, 1.77], "N1–Ni(s)": [2.0, 2.25]}, "bader_charge_e": -1.89, "work_function_eV": {"clean": 5.01, "with_it": 5.0}, "d_band_centre_of_the_bonded_atoms_when_clean_eV": -2.02, "largest_move_of_a_slab_atom_Å": 0.23, "wavenumbers_cm-1": "317 459 729", "poses_and_their_eV_above_it_on_the_structures_mesh": [["N to 2 Ni and 2 Si", 0.0], ["N to 2 Ni and 1 Si", 0.84]], "structure_Å": "N1 0.00 0.00 0.51; Ni(s) -0.15 0.04 -1.73; Si(s) 0.35 -1.66 0.13; Si(s) -1.42 0.95 0.06; Ni(s) 1.91 0.20 -0.04"}, "run_times": ["a search for a fragment's poses with the learned potential PET-MAD (81 atoms): 137 s on 16 vCPUs (Intel Xeon).", "relaxations with a learned potential, and not DFT (81 atoms): 4 s on one shared H100.", "rev-vdW-DF2 relaxation of a slab, 3 runs (80 to 81 atoms): 40 to 89 s each on 16 vCPUs (Intel Xeon).", "rev-vdW-DF2 single point on a slab, with a search for lower electronic states, 3 runs (80 to 81 atoms): 25 to 500 s each on 16 vCPUs (AMD EPYC, Intel Xeon).", "r²SCAN+rVV10 single point on a slab, with a search for lower electronic states, 2 runs (80 to 81 atoms): 102 to 361 s each on 16 vCPUs (AMD EPYC, Intel Xeon).", "optB88-vdW single point on a slab, with a search for lower electronic states, 2 runs (80 to 81 atoms): 36 to 56 s each on 16 vCPUs (AMD EPYC).", "RPBE single point on a slab, with a search for lower electronic states, 2 runs (80 to 81 atoms): 29 to 48 s each on 16 vCPUs (AMD EPYC, Intel Xeon).", "rev-vdW-DF2 force constants of an adsorbate by finite differences in the DFT code (81 atoms): 237 s on 16 vCPUs (Intel Xeon)."]}